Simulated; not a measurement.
{"formula": "C24H26N4S2", "space_group": "P-1", "property": "effective masses", "method": {"name": "r²SCAN+rVV10 without spin–orbit coupling or phonons, as the bare bands' conductivity masses, averaged over each edge's carriers at 300 K", "program": "The DFT code and BoltzTraP2 26.3.1"}, "notes": ["A carrier's mass is the harmonic mean over directions.", "The distance to the next band is the least at one k-point, among the states within 0.1 eV of the edge.", "A density-of-states mass gives the effective density of states at 300 K, and can lie under the conductivity mass where a band isn't parabolic.", "Values are capped at 50 mₑ. A heavier mass is only rough, and the interpolation's noise can make it far too light.", "Coordinates of k are in the reciprocal axes of the conventional cell.", "The remaining notes are on the crystal's structure and ground state.", "In a crystal of molecules, the gap in r²SCAN+rVV10 was typically 35 to 45% narrower than by G₀W₀ in our tests."], "caution": "The crystal's structure or ground state is in some doubt; see the notes after the results.", "structure": {"cell": {"a": 5.228, "b": 8.713, "c": 11.677, "alpha": 92.86, "beta": 78.04, "gamma": 79.21}, "sites": [["C", "2i", 0.0247, 0.2263, 0.2377], ["C", "2i", 0.0785, 0.9509, 0.3375], ["C", "2i", 0.1244, 0.4682, 0.4596], ["C", "2i", 0.075, 0.1819, 0.9256], ["C", "2i", 0.1621, 0.9428, 0.6294], ["C", "2i", 0.1945, 0.7991, 0.6792], ["C", "2i", 0.2565, 0.1115, 0.2101], ["C", "2i", 0.2419, 0.3063, 0.9319], ["C", "2i", 0.3011, 0.3782, 0.8155], ["C", "2i", 0.4451, 0.4391, 0.2983], ["C", "2i", 0.4425, 0.6832, 0.644], ["C", "2i", 0.4483, 0.514, 0.8209], ["H", "2i", 0.0198, 0.3355, 0.1976], ["H", "2i", 0.1134, 0.7691, 0.098], ["H", "2i", 0.1039, 0.8385, 0.3747], ["H", "2i", 0.0288, 0.1308, 0.009], ["H", "2i", 0.1398, 0.3984, 1.0027], ["H", "2i", 0.1158, 0.4175, 0.7858], ["H", "2i", 0.1818, 0.0877, 0.8577], ["H", "2i", 0.3245, 0.9728, 0.5664], ["H", "2i", 0.3201, 0.6146, 0.8779], ["H", "2i", 0.4276, 0.1308, 0.1457], ["H", "2i", 0.3798, 0.5244, 0.14], ["H", "2i", 0.4314, 0.2539, 0.9537], ["H", "2i", 0.4236, 0.2857, 0.7494], ["N", "2i", 0.2043, 0.5228, 0.3584], ["N", "2i", 0.2878, 0.9759, 0.2586], ["S", "2i", 0.3443, 0.3097, 0.4897]], "relaxed_in": "r²SCAN+rVV10", "starting_structure": "a measured one from the Crystallography Open Database"}, "values": {"electron_mass_mₑ": 4.5, "electron_masses_by_direction_mₑ": {"at 7° from a": 1.6, "at 4° from b": 18, "normal to the ab plane": "over 50"}, "electron_density_of_states_mass_mₑ": 5.6, "effective_density_of_conduction_states_at_300_K_per_cm3": 3.3e+20, "conduction_bottom_at": "zone-boundary point k = (0.5, 0.5, 0)", "distance_to_the_next_conduction_band_eV": 1.04, "hole_mass_mₑ": 13, "hole_masses_by_direction_mₑ": {"at 6° from a": 5.2, "at 6° from c": 29, "normal to the ac plane": "over 50"}, "hole_density_of_states_mass_mₑ": 11, "effective_density_of_valence_states_at_300_K_per_cm3": 9.1e+20, "valence_top_at": "zone-boundary point k = (0, 0, 0.5)", "distance_to_the_next_valence_band_eV": 0.72}, "ground_state": {"method": "r²SCAN+rVV10", "program": "dft", "energy_above_hull_meV_per_atom": 170, "magnetic_order": "none"}, "notes_on_the_results": {"notes": ["Electrons, whose edge lies at the zone-boundary point k = (0.5, 0.5, 0): 1.65 mₑ at 7° from a, 18.1 at 4° from b and 1700 normal to the ab plane, with a harmonic mean of 4.54. Their density-of-states mass, with all bands and valleys, is 5.56 mₑ. At the edge's own wavevector, the next band lies 1.27 eV higher. Among the states within 0.1 eV of the edge, that vertical distance falls to about 1.04 eV.", "Holes, whose edge lies at the zone-boundary point k = (0, 0, 0.5): 5.18 mₑ at 6° from a, 29.2 at 6° from c and 170 normal to the ac plane, with a harmonic mean of 12.9. Their density-of-states mass, with all bands and valleys, is 10.9 mₑ. At the edge's own wavevector, the next band lies 0.85 eV lower. Among the states within 0.1 eV of the edge, that vertical distance falls to about 0.72 eV.", "The remaining notes are on the crystal's structure and ground state.", "The crystal's relaxation moved far from the starting structure.", "Its volume ends 9% smaller and its cell's b ends 6% shorter than in the measured structure from which it began. The calculation leaves out thermal and zero-point expansion."], "on_the_method": {"known_error": "We have no test on crystals of molecules or on bands as narrow as its electrons' and holes', whose masses depend strongly on the functional, and whose real carriers often hop as small polarons."}}, "run_times": {"this_property": ["r²SCAN+rVV10 single point with band energies, 6 runs (56 atoms, 24 k-points): from 15 s (bands at 1 k-point) to 52 s (bands at 320 k-points) on 16 vCPUs (Intel Xeon), summing to 3.2 min.", "BoltzTraP2, band interpolation and Boltzmann transport (56 atoms, 2 bands, 423 irreducible k-points): 4 s on 4 vCPUs (AMD EPYC).", "Together these used 51 vCPU-minutes."]}}